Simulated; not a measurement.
{"formula": "SrMg9Ga3", "space_group": "C2/m", "property": "electric field gradients and quadrupole couplings", "method": {"name": "r²SCAN", "program": "dft", "known_error": "In our tests on 74 crystals, 83 quadrupole couplings of various elements lay typically 10% from the measured ones, and within 25% four times in five, though small ones can be far off."}, "notes": ["The gradients are for atoms at rest. Vzz is the tensor's principal value of largest size. A coupling is the size of eQVzz/h, for the isotope's tabulated quadrupole moment Q (Stone, IAEA, INDC(NDS)-0833, 2021). A site's number counts its element's sites in the structure's order."], "caution": "Some of these results are doubtful; see the notes after them.", "structure": {"cell": {"a": 5.737, "b": 14.16, "c": 7.615, "beta": 111.68}, "sites": [["Sr", "2a", 0, 0, 0], ["Mg", "2c", 0, 0, 0.5], ["Mg", "8j", 0.1018, 0.3887, 0.2141], ["Mg", "8j", 0.1721, 0.1786, 0.3472], ["Ga", "2d", 0, 0.5, 0.5], ["Ga", "4e", 0.25, 0.25, 0]], "relaxed_in": "r²SCAN", "starting_structure": "a calculated one from the Alexandria database"}, "values": {"sites": {"Sr": {"Vzz_1e21_V_per_m2": -2.59, "asymmetry": 0.15, "isotope": "87Sr", "quadrupole_coupling_size_MHz": 19.1, "highest_NQR_line_MHz": 3.18}, "Mg1": {"Vzz_1e21_V_per_m2": 0.07, "asymmetry": 0.84, "isotope": "25Mg", "quadrupole_coupling_size_MHz": 0.348, "highest_NQR_line_MHz": 0.095}, "Mg2": {"Vzz_1e21_V_per_m2": 0.5, "asymmetry": 0.55, "isotope": "25Mg", "quadrupole_coupling_size_MHz": 2.43, "highest_NQR_line_MHz": 0.692}, "Mg3": {"Vzz_1e21_V_per_m2": 0.34, "asymmetry": 0.55, "isotope": "25Mg", "quadrupole_coupling_size_MHz": 1.63, "highest_NQR_line_MHz": 0.465}, "Ga1": {"Vzz_1e21_V_per_m2": -1.5, "asymmetry": 0.71, "Vzz_axis": "at 56° to its shortest bond (to Mg)", "isotope": "69Ga", "quadrupole_coupling_size_MHz": 6.2, "highest_NQR_line_MHz": 3.35}, "Ga2": {"Vzz_1e21_V_per_m2": 3.27, "asymmetry": 0.76, "Vzz_axis": "at 70° to its shortest bond (to Mg)", "isotope": "69Ga", "quadrupole_coupling_size_MHz": 13.5, "highest_NQR_line_MHz": 7.38}}}, "ground_state": {"method": "r²SCAN", "program": "dft", "energy_above_hull_meV_per_atom": 42, "magnetic_order": "none"}, "notes_on_the_results": {"notes": ["At Ga1, a coarser mesh of k-points changes the gradient by 8%.", "By Löwdin's projections, Ga1's p orbital along the axis of Vzz holds 1.18 electrons, and the two across it 1.18 each on average; Ga2's p orbital along the axis of Vzz holds 0.84 electrons, and the two across it 1.19 each on average. These counts move charge from anions to cations, so they compare only between sites with like neighbours, and to about 0.03 electron. In our tests such counts followed large changes of a gradient, but not always those of about 10%.", "At Sr, Mg1, Mg2 and Mg3, a coarser mesh of k-points may change the gradient by up to a quarter, or by 0.04 × 10²¹ V/m² where it is small.", "Where the asymmetry is near 1, Vzz's sign and axis say little."]}, "run_times": {"this_property": ["r²SCAN single point with electric field gradients, 2 runs (13 atoms): 17 s (375 k-points) and 25 s (756 k-points) on 16 vCPUs (AMD EPYC).", "r²SCAN single point (13 atoms, 375 k-points): 21 s on 16 vCPUs (AMD EPYC).", "Together these used 17 vCPU-minutes."]}}